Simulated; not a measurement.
{"formula": "Fe3Ni2Rh3", "space_group": "Immm", "property": "relaxed structure and formation energy", "method": {"name": "r²SCAN", "program": "dft", "known_error": "On magnetic metals in our tests, it missed measured formation enthalpies by 0.08 eV per atom and volumes by 2% on average. Its competing phases and elements may have used any of our builds. Put on one zero, their energies agreed within 0.13 meV per atom in nine of ten, but about one magnetic run in fifty ended in another state."}, "notes": ["A learned potential took the relaxation's first steps, and DFT finished it. No distortion of lower symmetry was looked for, except any that an order of spins or orbitals brings, so the crystal may be unstable against one.", "The hull is built from a list of measured and predicted phases of these elements, in the same method. Most of those were relaxed by a learned potential and then loosely by DFT, which in a few left the potential's cell as it was.", "In our tests the cohesive energies of 22 transition metals missed by 0.4 eV per atom on average, and a compound carries its elements' errors in proportion.", "The states at the Fermi level are averaged over about 0.1 eV.", "A label such as Fe1 counts that element's sites, in the structure's order.", "The formation energy is relative to ferromagnetic bcc Fe, ferromagnetic fcc Ni and fcc Rh.", "Our list of phases has no other structure of this formula, so none was compared.", "r²SCAN puts the magnetic metals Cr, Fe and Co too low in energy beside many of their compounds, so one that has been made can seem unstable, most of all where that element is among its competing phases. In our tests, the formation energies of CoSb, Co₂P, Zr₂Co, HfCo₂, FeGe, FeSi and Cr₃Si lay about 0.1 to 0.2 eV per atom above measured ones, but those of Pt's alloys with Cr or Fe (CrPt₃, FePt, FePt₃ and Fe₃Pt) lay about as far below.", "The calculation leaves out spin–orbit coupling, which is strong on Rh, and can change or remove the moments, and with them the order and any gap.", "r²SCAN can give a metal moments that are too large, or that the real one lacks, and can choose the wrong order."], "caution": "Some of these results are doubtful; see the notes after them.", "structure": {"cell": {"a": 3.052, "b": 4.107, "c": 16.224}, "sites": [["Fe", "2a", 0, 0, 0], ["Fe", "4j", 0.5, 0, 0.3669], ["Ni", "4i", 0, 0, 0.2565], ["Rh", "2c", 0.5, 0.5, 0], ["Rh", "4j", 0.5, 0, 0.1276]], "relaxed_in": "r²SCAN", "before_relaxation": {"source": "a calculated one from the Alexandria database", "space_group": "Immm", "cell": {"a": 3.56, "b": 3.772, "c": 15.306}, "sites": [["Fe", "2a", 0, 0, 0], ["Fe", "4j", 0.5, 0, 0.3672], ["Ni", "4i", 0, 0, 0.2509], ["Rh", "2c", 0.5, 0.5, 0], ["Rh", "4j", 0.5, 0, 0.1294]]}}, "values": {"formation_energy_eV_per_atom": -0.147, "energy_above_hull_meV_per_atom": 38, "cohesive_energy_eV_per_atom": 5.1, "band_gap_eV": 0.0, "states_at_fermi_level_per_eV_per_atom": 0.4, "unenhanced_sommerfeld_coefficient_mJ_per_K2_per_mol_of_atoms": 0.94, "density_g_per_cm3": 9.69, "volume_Å3_per_atom": 12.71, "magnetic_order": "ferromagnetic", "kind_of_order_is_decided_in_this_method": true, "net_moment_μB_per_formula_unit": 14.46, "dimensions_of_bonding": 3, "is_polar": false, "nearest_neighbours_Å": {"Fe–Ni": 2.35, "Fe–Rh": 2.56}, "neighbours": {"Fe1": "8 Rh (4 at 2.56 and 4 at 2.57 Å) and 6 Fe (4 at 2.98 and 2 at 3.05 Å)", "Fe2": "4 Ni (2 at 2.35 and 2 at 2.87 Å), 6 Rh (4 at 2.56 and 2 at 2.64 Å) and 4 Fe (2 at 2.98 and 2 at 3.05 Å)", "Ni": "4 Fe (2 at 2.35 and 2 at 2.87 Å), 4 Ni at 2.57 Å and 4 Rh (2 at 2.59 and 2 at 2.78 Å)", "Rh1": "8 Fe (4 at 2.56 and 4 at 2.64 Å) and 6 Rh (4 at 2.92 and 2 at 3.05 Å)", "Rh2": "6 Fe (4 at 2.56 and 2 at 2.57 Å), 4 Ni (2 at 2.59 and 2 at 2.78 Å) and 4 Rh (2 at 2.92 and 2 at 3.05 Å)"}, "lowest_mixture_of_other_formulas": [{"formula": "FeRh", "space_group": "Pm-3m", "share_of_atoms": 0.5, "formation_energy_eV_per_atom": -0.235, "structure_is_from": "the Materials Project"}, {"formula": "FeNi2Rh", "space_group": "P4/mmm", "share_of_atoms": 0.5, "formation_energy_eV_per_atom": -0.135, "structure_is_from": "Alexandria"}], "energy_above_that_mixture_meV_per_atom": 38}, "notes_on_the_results": {"notes": ["The crystal's relaxation moved far from the starting structure."]}, "run_times": {"relaxation_and_ground_state": ["The learned potential PET-OMat, first guess at the structure, which DFT may not use (8 atoms): 14 s on 4 vCPUs (AMD EPYC).", "r²SCAN single point, 7 runs (8 atoms): from 9 s (100 k-points, spin-polarised) to 25 s (480 k-points, spin-polarised, light settings) on 4 vCPUs (AMD EPYC), summing to 2.0 min.", "r²SCAN single point, 16 runs (spin-polarised): from 12 s (8 atoms, 800 k-points, light settings) to 63 s (32 atoms, 200 k-points, light settings) on 16 vCPUs (AMD EPYC), summing to 6.8 min.", "r²SCAN relaxation, 6 runs (spin-polarised): from 13 s (8 atoms, 384 k-points, 4 steps) to 28 s (16 atoms, 200 k-points, 6 steps) on 16 vCPUs (AMD EPYC), summing to 2.0 min.", "r²SCAN single point with band energies (8 atoms, 960 k-points, bands at 370 k-points, spin-polarised): 28 s on 16 vCPUs (AMD EPYC).", "Together these used 2.6 vCPU-hours."]}}